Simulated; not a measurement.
{"formula": "Na2CrO4", "space_group": "Cmcm", "property": "Seebeck coefficient against doping and temperature", "of": {"carriers": "holes"}, "method": {"name": "Boltzmann equation at a constant relaxation time, on r²SCAN's bands with spin–orbit coupling", "program": "The DFT code and BoltzTraP2 26.3.1", "known_error": "In our only tests with gaps over 1 eV in r²SCAN, on three oxides and TiCoSb, whose gaps reach 2.2 eV, it fell short of all 14 measured coefficients, typically by a third."}, "notes": ["BoltzTraP2 interpolated the bands from 88 k-points that symmetry leaves distinct, and misses further points near the edges by about 2 meV.", "Each mass is that of one parabolic band with as many holes and the same conductivity or Seebeck coefficient.", "The values without an axis are for grains of all orientations side by side.", "While one sign of carrier conducts, the coefficient depends on how the relaxation time changes with energy, and not on its length. The second set of values has scattering in proportion to the density of states, which in doped crystals missed measurements by more, nearly always falling short, and sometimes had the wrong sign.", "Doping only moves the Fermi level in the static crystal's bands, which is crude at 10²¹ per cm³. Phonon drag and polarons are left out, and whether the crystal can be so doped or so heated isn't calculated.", "The remaining notes are on the crystal's structure and ground state.", "In a chromate or an alkali metal's vanadate, the gap in r²SCAN can be too wide, as four were by 15 to 23% in our tests."], "caution": "Some of these results are doubtful; see the notes after them.", "structure": {"cell": {"a": 5.839, "b": 9.152, "c": 7.085}, "sites": [["Na", "4a", 0, 0, 0], ["Na", "4c", 0, 0.3139, 0.25], ["Cr", "4c", 0, 0.6458, 0.25], ["O", "8f", 0, 0.2506, 0.5629], ["O", "8g", 0.2297, 0.5405, 0.25]], "relaxed_in": "r²SCAN", "starting_structure": "a measured one from the Crystallography Open Database"}, "values": {"net_doping_per_cm3": [1e+18, 1e+19, 1e+20, 1e+21], "seebeck_coefficient_microvolt_per_K": {"300 K": [670, 472, 279, 127], "600 K": [784, 586, 389, 203], "900 K": [839, 640, 442, 248]}, "seebeck_coefficient_with_scattering_by_density_of_states_microvolt_per_K": {"300 K": [596, 399, 206, 44], "600 K": [698, 500, 303, 118], "900 K": [761, 563, 365, 173]}, "seebeck_coefficient_by_axis_microvolt_per_K": {"a": {"300 K": [689, 491, 300, 157], "600 K": [809, 611, 414, 225], "900 K": [852, 654, 456, 260]}, "b": {"300 K": [645, 447, 252, 80], "600 K": [738, 540, 343, 157], "900 K": [809, 611, 413, 223]}, "c": {"300 K": [670, 472, 279, 118], "600 K": [774, 575, 378, 191], "900 K": [829, 630, 432, 238]}}, "conductivity_over_relaxation_time_1e18_per_ohm_m_s": {"300 K": [0.007, 0.07, 0.68, 5.8], "600 K": [0.0048, 0.048, 0.48, 4.3], "900 K": [0.0033, 0.033, 0.33, 3.1]}, "conductivity_over_relaxation_time_by_axis_1e18_per_ohm_m_s": {"a": {"300 K": [0.0091, 0.09, 0.9, 8.7], "600 K": [0.0077, 0.077, 0.77, 7.4], "900 K": [0.0059, 0.059, 0.58, 5.6]}, "b": {"300 K": [0.0071, 0.07, 0.68, 4.7], "600 K": [0.0036, 0.036, 0.35, 2.7], "900 K": [0.0021, 0.021, 0.2, 1.8]}, "c": {"300 K": [0.0048, 0.048, 0.47, 4.0], "600 K": [0.0032, 0.032, 0.31, 2.7], "900 K": [0.0021, 0.021, 0.21, 1.9]}}, "fermi_level_below_the_valence_band_top_eV": {"300 K": [-0.14, -0.08, -0.01, 0.07], "600 K": [-0.34, -0.23, -0.11, 0.03], "900 K": [-0.59, -0.41, -0.23, -0.04]}, "conductivity_mass_in_electron_masses": {"300 K": [4.0, 4.1, 4.1, 4.9], "600 K": [5.8, 5.8, 5.9, 6.6], "900 K": [8.4, 8.4, 8.5, 9.2]}, "seebeck_mass_in_electron_masses": {"300 K": [3.9, 3.9, 4.0, 4.9], "600 K": [4.7, 4.7, 4.8, 4.9], "900 K": [4.8, 4.8, 4.8, 4.8]}, "highest_power_factor_over_relaxation_time_1e10_W_per_m_K2_s": {"300 K": 9.4, "600 K": 18, "900 K": 19}, "doping_at_that_power_factor_per_cm3": {"300 K": 1e+21, "600 K": 1e+21, "900 K": 1e+21}, "seebeck_coefficient_at_that_power_factor_microvolt_per_K": {"300 K": 127, "600 K": 203, "900 K": 248}, "gap_of_these_bands_eV": 3.12}, "ground_state": {"method": "r²SCAN", "program": "dft", "energy_above_hull_meV_per_atom": 0, "magnetic_order": "none"}, "notes_on_the_results": {"notes": ["The bands have a gap of 3.12 eV, against a gap of 3.12 eV without spin–orbit coupling.", "Within 0.3 eV of their top, the valence bands have maxima at the zone-boundary point k = (0, 1, 0) (one valley), at the zone-boundary point k = (0, 0, 0.5) (one valley, 0.12 eV lower), at the zone-boundary point k = (0, 1, 0.5) (one valley, 0.13 eV lower), at a point near k = (0, 0.5, 0) (2 valleys, 0.18 eV lower) and further off at other points. Here k is in the reciprocal axes of the conventional cell. Valleys with a barrier of under 15 meV between them count as one.", "The highest power factor is sought among the dopings of 10¹⁷ to 10²¹ per cm³ that give the coefficient the carriers' own sign, and leave the Fermi level within 0.5 eV of the gap. At 300, 600 and 900 K it is still rising at one of those limits."]}, "run_times": {"this_property": ["r²SCAN+SOC single point with band energies, 2 runs (14 atoms, 48 k-points): 7 s (bands at 42 k-points) and 12 s (bands at 78 k-points) on 16 vCPUs (AMD EPYC).", "BoltzTraP2, band interpolation and Boltzmann transport (14 atoms, 12 bands, 88 irreducible k-points): 5 s on 4 vCPUs (AMD EPYC).", "BoltzTraP2, band interpolation and search for valleys (14 atoms, 12 bands, 88 irreducible k-points): 2 s on 4 vCPUs (AMD EPYC).", "Together these used 5.5 vCPU-minutes."]}}